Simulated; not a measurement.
{"formula": "FrAmCl3", "space_group": "I4/mcm", "property": "effective masses", "method": {"name": "r²SCAN+rVV10 without spin–orbit coupling or phonons, as the bare bands' conductivity masses, averaged over each edge's carriers at 300 K", "program": "The DFT code and BoltzTraP2 26.3.1"}, "notes": ["A carrier's mass is the harmonic mean over directions.", "The distance to the next band is the least at one k-point, among the states within 0.1 eV of the edge.", "A density-of-states mass is that of one band with both spins which would hold as many carriers.", "Spin–orbit coupling splits a degenerate valence top, and can make the holes' density-of-states mass lighter.", "The moments are held in their order, which a real crystal may have lost at 300 K. Another order, even of nearly the same energy, can halve or double a heavy mass.", "In reality an actinide's 5f bands are much changed by spin–orbit coupling and by correlation, which are left out, so the figures for any edge that is made of them are only a rough guide.", "The remaining notes are on the crystal's structure and ground state.", "Nearly all the compounds of Am and Fr from which the hull is built are copies of like elements' compounds, so a missing competing phase is likelier than usual.", "A partly filled 5f shell has several states in r²SCAN, and a calculation can end in one that is up to 0.1 eV per atom above the lowest, with another gap and another ranking of the magnetic orders. In our tests against measurement, r²SCAN bound trivalent americium too weakly, by about 0.8 eV for each Am atom, and tetravalent by 0.4. So it can make americium divalent where it really isn't.", "The ground state's moments on americium are the spins alone, without the orbital moments that spin–orbit coupling brings. In trivalent americium, the usual kind, the orbital moment cancels the spin, so americium may really have no moment.", "r²SCAN puts the filled 5f levels of americium too high and the empty ones too low, so the real gap may be much wider than r²SCAN's, as it was by 1.5 to 2 eV in our tests of three dioxides.", "The ground state's two gaps alone don't show whether spin–orbit coupling has inverted the bands.", "With spin–orbit coupling a gap in r²SCAN+rVV10 is usually too narrow, unless the bands are inverted, so it needn't be nearer the real one than the gap without.", "r²SCAN+rVV10 can choose the wrong magnetic order, or give one to a crystal that really has none."], "caution": "Some of these results are doubtful; see the notes after them.", "structure": {"cell": {"a": 7.824, "c": 11.344}, "sites": [["Fr", "4b", 0, 0.5, 0.25], ["Am", "4c", 0, 0, 0], ["Cl", "4a", 0, 0, 0.25], ["Cl", "8h", 0.2017, 0.7017, 0]], "relaxed_in": "r²SCAN+rVV10", "starting_structure": "a guess, made by putting other elements into another crystal's structure, with its cell estimated from like compounds, by learned potentials and a fit to DFT's volumes"}, "values": {"electron_mass_mₑ": 0.34, "electron_density_of_states_mass_mₑ": 0.21, "effective_density_of_conduction_states_at_300_K_per_cm3": 2.4e+18, "conduction_bottom_at": "Γ", "distance_to_the_next_conduction_band_of_its_spin_eV": 0.32, "distance_to_the_conduction_bottom_of_the_other_spin_eV": 0.24, "hole_mass_mₑ": 3.0, "hole_masses_by_direction_mₑ": {"in the ab plane": 2.8, "along c": 3.8}, "hole_density_of_states_mass_mₑ": 3.9, "effective_density_of_valence_states_at_300_K_per_cm3": 1.9e+20, "valence_top_at": "Γ", "distance_to_the_next_valence_band_of_its_spin_eV": 0.0, "distance_to_the_valence_top_of_the_other_spin_eV": "over 3"}, "ground_state": {"method": "r²SCAN+rVV10", "program": "dft", "energy_above_hull_meV_per_atom": 13, "magnetic_order": "ferromagnetic"}, "notes_on_the_results": {"notes": ["Spin–orbit coupling, which is left out, takes much of r²SCAN+rVV10's gap, so the real masses may be far from these, and even several times lighter.", "Holes, whose edge lies at Γ: 2.77 mₑ in the ab plane and 3.80 along c, with a harmonic mean of 3.05. Their density-of-states mass, that of one band with both spins which would hold as many carriers as all their valleys do, is 3.87 mₑ. Two bands of one spin meet at the edge, to within 5 meV. The other spin's edge lies about 4.75 eV lower.", "The gap of these bands, 0.73 eV, is well under HSE06's, 1.93, so their edges may be other states than the real ones, or have other shapes."], "on_the_method": {"known_error": "We have no test on magnets or on bands as narrow as its holes', whose masses depend strongly on the functional, and whose real carriers often hop as small polarons."}}, "run_times": {"this_property": ["r²SCAN+rVV10 single point with band energies, 6 runs (10 atoms, 128 k-points, spin-polarised): from 24 s (bands at 22 k-points) to 95 s (bands at 320 k-points) on 16 vCPUs, summing to 5.1 min.", "BoltzTraP2, band interpolation and Boltzmann transport (10 atoms, 18 bands, 313 irreducible k-points): 8 s on 4 vCPUs (AMD EPYC).", "Together these used 82 vCPU-minutes."]}}